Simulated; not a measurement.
{"guest": "Ti", "face": "TiN(100)", "about": "Ti in place of N, from the face inwards. That bears on whether it gathers at the face of a growing film of TiN, or is buried in it.", "method": "Plane-wave PAW DFT in VASP 6.6.1, with its usual datasets at 450 eV. rev-vdW-DF2 made the structures, from the proposals of the learned potential PET-MAD. RPBE, BEEF-vdW and r²SCAN+rVV10 are single points on those, with all lengths scaled to each one's own lattice. The face is an ideal one, in a small cell with no other defect, and energies are electronic unless they say otherwise. The slab is Ti48N48, 10.6 Å thick with its lowest 32 atoms held, in a cell of 0.72 nm² by 24.1 Å. Its k-mesh is 3×3 for structures and 4×4 shifted for energies, which are extrapolated from a Gaussian smearing of 0.2 eV, and have a dipole correction. The slab's runs have no spin, and each state was tested for a magnet from one start in rev-vdW-DF2. Against rev-vdW-DF2's, lengths are +1.1% in RPBE, +0.6% in BEEF-vdW, +0.0% in r²SCAN+rVV10. The guest is counted from solid Ti, and the atom that it replaces from NH3 less 3/2 H2, in the gas, which needn't be in equilibrium with this compound.", "search": "One N atom was replaced in each of 3 of its planes. At each site, PET-MAD relaxed 32 starts up to 1.5 Å off the site, and DFT the lowest one or two that stayed within 2.4 Å of it and left the other atoms on theirs. Any structure in which whole planes of the film had slid was set aside, even if lower, since these values are for the unfaulted film. The guest may be lower between the atoms, on top of the face, or where a neighbour has filled the site, none of which is sought here, and nor is any barrier.", "known_errors": ["Our check against measurements, mostly quoted ones, had only lone atoms in pure metals, with no halogen and only two on a lattice site. It added the interstitials' zero-point energies. For the deepest H's energy against the enthalpy of solution in the bulk, in 14 cases (H), rev-vdW-DF2 was off by a mean 0.11 eV (24% of their mean size), and by 21% in the changes between them, which met our mark. The first figure is 42% in RPBE, 52% in BEEF-vdW and 23% in r²SCAN+rVV10. For the face's state against the deepest, beside the enthalpy of segregation, in 15 cases (C, S, Si and H), rev-vdW-DF2 was off by a mean 0.29 eV (23% of their mean size), and by 56% in the changes between them, which missed our mark. The first figure is 25% in RPBE, 25% in BEEF-vdW and 30% in r²SCAN+rVV10. Those on a lattice site were off by 0.70 eV (50%) and 0.75 eV (79%), against measurements that we had marked beforehand as weak.", "In random samples, the differences between a case's states and tops moved by a mean 0.01 eV (1% of their mean size) and at most 0.10 eV, in 174 cases, with two more k-points each way in rev-vdW-DF2. Lone atoms' formation energies then moved by a mean 0.01 eV (1% of their mean size) and at most 0.14 eV, in 171 cases. The Bader charges' grid wasn't tested.", "Our DFT code, a second code with its own datasets, differed on the energies between states and tops by a mean 0.02 eV (1% of their mean size) and at most 0.14 eV, in 122 cases, and in r²SCAN+rVV10 by a mean 0.02 eV (1% of their mean size) and at most 0.15 eV, in 122 cases. It didn't repeat the formation energies.", "On lattice sites, a larger slab moved those differences in rev-vdW-DF2 by a mean 0.11 eV (13% of their mean size) and at most 0.53 eV, in 18 cases, and the formation energies by a mean 0.09 eV (5% of their mean size) and at most 0.59 eV, in 20 cases.", "Between the atoms, a larger slab moved those differences in rev-vdW-DF2 by a mean 0.08 eV (4% of their mean size) and at most 0.37 eV, in 9 cases, and the formation energies by a mean 0.05 eV (4% of their mean size) and at most 0.20 eV, in 9 cases.", "With three times the starts, on the same potential, 1 of 119 states and 1 of 15 tops were new or over 0.05 eV lower."], "sites": [{"site_under_the_outermost_atoms_Å": 0.0, "the_guest_lies": "beside or over the vacancy, rather than in it", "formation_energy_eV": {"rev-vdW-DF2": 4.69, "RPBE": 4.16, "BEEF-vdW": 4.41, "r²SCAN+rVV10": 5.0, "range": "0.84 eV, 18% of their mean size", "signs": "agree"}, "energy_over_that_at_4.3_Å_eV": {"rev-vdW-DF2": -4.02, "RPBE": -3.85, "BEEF-vdW": -3.95, "r²SCAN+rVV10": -4.32, "range": "0.47 eV, 12% of their mean size", "signs": "agree"}, "in_rev-vdW-DF2": {"move_off_the_site_Å": 1.35, "height_over_the_clean_face's_outermost_atoms_Å": 1.35, "nearest_neighbours_Å": {"Ti": [2.68, 2.68, 2.68, 2.68]}, "bader_charge_e": -0.12, "largest_move_of_a_film_atom_Å": 0.13, "it_and_its_neighbours_Å": "Ti 0.00 0.00 1.35; Ti 0.00 -2.23 -0.13; Ti 2.23 0.00 -0.13; Ti -2.23 0.00 -0.13; Ti 0.00 2.24 -0.13"}}, {"site_under_the_outermost_atoms_Å": 2.1, "the_guest_lies": "beside or over the vacancy, rather than in it", "formation_energy_eV": {"rev-vdW-DF2": 9.02, "RPBE": 8.41, "BEEF-vdW": 8.71, "r²SCAN+rVV10": 9.58, "range": "1.17 eV, 13% of their mean size", "signs": "agree"}, "energy_over_that_at_4.3_Å_eV": {"signs": "agree"}, "in_rev-vdW-DF2": {"move_off_the_site_Å": 0.9, "height_over_the_clean_face's_outermost_atoms_Å": -2.54, "nearest_neighbours_Å": {"Ti": [2.11, 2.12, 2.25, 2.65, 2.65, 2.65, 2.8], "N": [2.21, 2.29, 2.29]}, "bader_charge_e": 0.19, "largest_move_of_a_film_atom_Å": 0.45, "it_and_its_neighbours_Å": "Ti 0.00 0.00 -2.54; Ti 0.70 -1.92 -1.98; Ti -1.92 0.70 -1.98; N -1.53 -1.53 -2.08; Ti 0.70 0.71 -4.56; N 0.56 -1.50 -4.18; N -1.50 0.56 -4.18; Ti 0.49 0.49 0.02; Ti 2.58 0.50 -2.15; Ti 0.49 2.58 -2.15; Ti -1.58 -1.58 -4.23"}}, {"site_under_the_outermost_atoms_Å": 4.3, "the_guest_lies": "beside or over the vacancy, rather than in it", "formation_energy_eV": {"rev-vdW-DF2": 8.7, "RPBE": 8.02, "BEEF-vdW": 8.37, "r²SCAN+rVV10": 9.32, "range": "1.30 eV, 15% of their mean size", "signs": "agree"}, "in_rev-vdW-DF2": {"move_off_the_site_Å": 1.05, "height_over_the_clean_face's_outermost_atoms_Å": -4.74, "nearest_neighbours_Å": {"N": [2.11, 2.17, 2.18], "Ti": [2.14, 2.15, 2.21, 2.7, 2.83, 2.84, 2.85]}, "bader_charge_e": 0.37, "largest_move_of_a_film_atom_Å": 0.49, "it_and_its_neighbours_Å": "Ti 0.00 0.00 -4.74; N -1.44 -1.45 -4.22; Ti -1.83 0.83 -4.00; Ti 0.84 -1.83 -4.00; N -1.41 0.65 -6.26; N 0.66 -1.41 -6.26; Ti 0.84 0.84 -6.60; Ti -1.50 -1.51 -6.40; Ti 0.60 0.59 -2.04; Ti 0.61 2.72 -4.19; Ti 2.73 0.61 -4.19"}}], "doubts": ["Some of these results are doubtful; see the notes after them."], "notes_on_the_results": {"doubts": ["The state at 0.0 Å is 0.07 eV lower with spin in rev-vdW-DF2, with a moment of 2.3 μB. Every method's energy includes that gain, and the structure wasn't relaxed with it.", "The state at 0.0 Å isn't the lowest that was found. A structure with the guest over 2.4 Å from the site lies 0.41 eV lower, in rev-vdW-DF2 on the structures' mesh, and such structures weren't sought for themselves.", "The state at 2.1 Å isn't the lowest that was found. A structure with one of the film's atoms moved by over 1.5 Å lies 4.33 eV lower, in rev-vdW-DF2 on the structures' mesh, and such structures weren't sought for themselves.", "The state at 4.3 Å may be a magnet, as its test with spin gave no usable energy."]}, "run_times": ["rev-vdW-DF2 single points on a crystal at several volumes in VASP, 2 runs (2 atoms): 486 to 539 s each on 16 vCPUs (AMD EPYC).", "RPBE single points on a crystal at several volumes in VASP, 2 runs (2 atoms): 38 to 63 s each on 16 vCPUs (AMD EPYC).", "BEEF-vdW single points on a crystal at several volumes in VASP, 2 runs (2 atoms): 399 to 542 s each on 16 vCPUs (AMD EPYC).", "r²SCAN+rVV10 single points on a crystal at several volumes in VASP, 2 runs (2 atoms): 128 to 160 s each on 16 vCPUs (AMD EPYC).", "a search with the learned potential PET-MAD, 4 runs (96 atoms): 50 to 121 s each on 16 vCPUs (AMD EPYC).", "rev-vdW-DF2 relaxation of a slab in VASP, with the learned potential PET-MAD choosing the steps, 8 runs (96 atoms): 2,217 to 10,840 s each on 16 vCPUs (AMD EPYC).", "rev-vdW-DF2 single point on a slab in VASP, with Bader's charges by critic2, 5 runs (96 atoms): 1,004 to 1,796 s each on 16 vCPUs (AMD EPYC, Intel Xeon).", "RPBE, BEEF-vdW and r²SCAN+rVV10 single points on a slab in VASP, 4 runs (96 atoms): 4,230 to 9,060 s each on 16 vCPUs (AMD EPYC).", "rev-vdW-DF2 test for spin in VASP, 4 runs (96 atoms): 16,120 to 28,487 s each on 16 vCPUs (AMD EPYC).", "rev-vdW-DF2 relaxation of a molecule, and its single points in four functionals, in VASP, 2 runs (2 to 4 atoms): 132 to 197 s each on 16 vCPUs (AMD EPYC, Intel Xeon)."]}